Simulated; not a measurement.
{"step": "COOH* → CO2* + H*", "face": "IrAl(110)", "about": "Part of a network of reactions for the thermal atomic layer deposition of IrAl on itself. The slab was cut from the crystal at rev-vdW-DF2's lattice (a = 3.006 Å), and is 6.5 Å thick, with its lowest 50% of atoms held and Al and Ir outermost. In rev-vdW-DF2 it had the lowest surface energy, by only 1 to 3%, of 8 endings of 5 low-index faces that aren't polar, each in its smallest cell, at chemical potentials midway between those of the film's equilibria with its two neighbouring solids. In rev-vdW-DF2's tests of this slab with Cl, CO and an adatom, a finer k-mesh than the energies' moved an energy of adsorption by up to 0.04 eV (2.2%), a wider cell (where the site was the same) by 0.02 eV (1.0%), and more held layers by 0.08 eV (4.1%), where the percentages are of those energies' mean size.", "method": "Plane-wave PAW DFT in our DFT code. rev-vdW-DF2 made the structures and vibrations, from starts that learned potentials proposed, and r²SCAN+rVV10, optB88-vdW and RPBE are single points on those structures. optB88-vdW is close kin to rev-vdW-DF2, so their agreement shows little, and RPBE has no dispersion, so it binds large fragments too weakly. A star marks what is adsorbed. Each fragment is alone in its cell on a clean face, where a film that grows is crowded and rough. Energies are electronic, with no zero-point energy unless they say so. The slab is Al32Ir32, with its lowest 32 atoms held, in a cell of 1.02 nm² by 22.5 Å, with a dipole correction. Its k-mesh is 2×2 shifted for structures and 3×3 for energies, which are extrapolated from a Gaussian smearing of 0.2 eV. Each energy had a search for lower electronic states. rev-vdW-DF2's also tested for a magnet, and the other methods have spin only where it found one. Wavenumbers are with the slab held still, so by the reduced mass the stretch of a bond to one of its atoms is too low, by up to about half where that atom is much the lighter. Reactants and products are each at their lowest found, and apart, from runs that aren't among those timed here. Atoms count as bonded within 1.22 times the sum of their covalent radii plus 0.1 Å, and hollows of different stacking aren't told apart.", "search": "The learned potential PET-MAD began 18 scans and 40 guesses with the bonds half made, and refined the lowest, which it also tried at 24 other places. Another learned potential climbed from 32 copies of the lowest tops. DFT tried 1 of the lowest paths, and a lower one may exist. Moves between sites and conformers are taken to be faster than the step. One calculator jumped between all these structures, which is the likely cause of any warning on its trajectory's energy.", "known_errors": ["Against 15 barriers of small molecules on Ru, Rh, Ir and NiAl, derived from measurements (three are those of functionals that match molecular beams, one of them RPBE), the mean absolute error was 0.41 eV (46% of the mean size) in rev-vdW-DF2, 0.50 (55%) in r²SCAN+rVV10, 0.35 (39%) in optB88-vdW and 0.16 (18%) in RPBE. On average rev-vdW-DF2 put the 7 from the gas 0.56 eV (77%) too low, the 5 splittings on the surface 0.29 eV (31%) too low and the 3 recombinations 0.28 eV (22%) too high. In rev-vdW-DF2, 29 differences between them of over 0.2 eV (0.87 on average) were 58% off, and 86% had the right sign. So rev-vdW-DF2 missed our pass mark (0.2 eV and 25%, with differences under 50% off and 85% right in sign). RPBE met it. Trends between faces are barely tested. No measured case had a halogen, a precursor or a large ligand, or was on Mo or a silicide.", "A random 162 steps were searched again on PET-MAD alone, about three times as hard and from another seed. In rev-vdW-DF2 its top was over 0.1 eV lower (about 14% of a typical barrier) in 24, and that much higher in 11. Only 10 of the lower ones were converged saddles that lead to the products, and those were at most 0.5 eV lower.", "As a test of the program alone, VASP made r²SCAN+rVV10 single points on the same structures for 1099 steps of smaller fragments without spin. Its barriers differed from our DFT code's by a mean 0.004 eV (0.6% of their mean size), and by at most 0.03."], "outcome": "The top is a saddle that was converged on DFT's forces, with a negative curvature along its mode. DFT relaxations from its two sides gave the structures before and after it. Those could stop at 0.05 eV/Å, so either may be a shelf and no true minimum.", "top_above_the_reactants_eV": {"rev-vdW-DF2": 0.85, "r²SCAN+rVV10": 1.01, "optB88-vdW": 0.86, "RPBE": 0.95, "range": "0.16 eV, 17% of their mean size (0.16 eV without RPBE)"}, "reaction_energy_eV": {"rev-vdW-DF2": 0.05, "r²SCAN+rVV10": 0.0, "optB88-vdW": 0.01, "RPBE": 0.23, "range": "0.23 eV, of values near zero (0.05 eV without RPBE)", "signs": "too near zero to tell"}, "rates": {"about": "By transition-state theory, at kT/h over the highest in free energy of the top and the two sides, with no tunnelling, diffusion or count of equivalent paths. Where two fragments meet, a constant is per site, and is to be multiplied by both coverages. The adsorbate's atoms vibrate harmonically on a rigid slab, with imaginary modes and those under 50 cm⁻¹ raised to that, which understates the entropy of what is loosely bound.", "°C": [200, 300, 400], "forward": {"rev-vdW-DF2_zero_point_change_to_the_top_eV": -0.21, "rev-vdW-DF2_prefactor_over_the_top_at_300_°C_per_s": "5.0e+12", "log10_rate_constant_per_s": {"rev-vdW-DF2": [5.8, 7.1, 7.9], "r²SCAN+rVV10": [4.2, 5.7, 6.8], "optB88-vdW": [5.7, 7.0, 7.9], "RPBE": [4.8, 6.2, 7.2], "range": [1.6, 1.4, 1.1], "range_without_RPBE": [1.6, 1.4, 1.1]}}, "backward": {"rev-vdW-DF2_zero_point_change_to_the_top_eV": -0.06, "rev-vdW-DF2_prefactor_over_the_top_at_300_°C_per_s": "5.5e+12", "log10_rate_constant_per_s": {"rev-vdW-DF2": [4.7, 6.2, 7.2], "r²SCAN+rVV10": [2.6, 4.4, 5.7], "optB88-vdW": [4.3, 5.8, 6.8], "RPBE": [5.7, 7.0, 7.8], "range": [3.1, 2.6, 2.1], "range_without_RPBE": [2.1, 1.8, 1.5]}}}, "in_rev-vdW-DF2": {"apart": {"COOH*": "O to 1 Al; C to 1 Al and 1 Ir", "H*": "H to 1 Ir", "CO2*": "O to 1 Al (×2); C to 2 Al and 1 Ir"}, "along_the_path": {"before": {"eV_against_the_top_on_the_structures_mesh": -0.82, "parting_O3–H4_Å": 0.98, "bonded": "O to 1 Al; C to 1 Al and 1 Ir"}, "top": {"eV_against_the_top_on_the_structures_mesh": 0.0, "parting_O3–H4_Å": 1.41, "bonded": "O to 1 Al; C to 1 Al and 1 Ir; H to 1 Ir"}, "after": {"eV_against_the_top_on_the_structures_mesh": -0.72, "parting_O3–H4_Å": 3.27, "bonded": "O to 1 Al; C to 1 Al and 1 Ir; H to 1 Ir"}}, "at_the_top": {"bonds_to_the_slab_Å": {"O1–Al(s)": [1.88], "C2–Ir(s)": [2.06], "C2–Al(s)": [2.48], "H4–Ir(s)": [1.83]}, "own_bonds_Å": {"O1–C2": 1.31, "C2–O3": 1.27}, "bader_charge_e": -0.86, "bader_charges_e": {"O1": -1.28, "C2": 1.24, "O3": -1.06, "H4": 0.24}, "work_function_eV": {"clean": 5.22, "with_it": 5.75}, "d_band_centre_of_the_bonded_atoms_when_clean_eV": -1.69, "largest_move_of_a_slab_atom_Å": 0.37, "wavenumbers_cm-1": "1199i 103 153 250 365 429 546 709 756 1023 1188 1428", "structure_Å": "O1 0.00 0.00 2.03; C2 -1.20 -0.36 1.65; O3 -1.90 -1.16 2.36; H4 -2.80 -1.72 1.44; Al(s) 0.82 0.29 0.36; Ir(s) -1.87 0.25 -0.20; Ir(s) -3.56 -2.19 -0.16"}}, "run_times": ["a search for a fragment's poses with the learned potential PET-MAD (68 atoms): 474 s on 16 vCPUs (Intel Xeon).", "a search for a step's saddles with the learned potential PET-MAD (68 atoms): 331 s on 16 vCPUs (AMD EPYC).", "rev-vdW-DF2 search for a saddle and its ends in our DFT code, with the learned potential PET-MAD choosing the steps (68 atoms): 596 s on 16 vCPUs (Intel Xeon).", "rev-vdW-DF2 relaxation of a slab in our DFT code (64 atoms): 18 s on 16 vCPUs (AMD EPYC).", "rev-vdW-DF2 single point on a slab in our DFT code, with a search for lower electronic states, 3 runs (64 to 68 atoms): 18 to 283 s each on 16 vCPUs (AMD EPYC, Intel Xeon).", "r²SCAN+rVV10 single point on a slab in our DFT code, with a search for lower electronic states, 2 runs (64 to 68 atoms): 67 to 135 s each on 16 vCPUs (AMD EPYC, Intel Xeon).", "optB88-vdW single point on a slab in our DFT code, with a search for lower electronic states, 2 runs (64 to 68 atoms): 24 to 80 s each on 16 vCPUs (AMD EPYC, Intel Xeon).", "RPBE single point on a slab in our DFT code, with a search for lower electronic states, 2 runs (64 to 68 atoms): 18 to 29 s each on 16 vCPUs (AMD EPYC).", "searches for saddles and their ends with a learned potential, and not DFT (68 atoms): 21 s on one shared H100.", "rev-vdW-DF2 force constants of an adsorbate by finite differences in our DFT code (68 atoms): 1,443 s on 16 vCPUs (Intel Xeon)."]}